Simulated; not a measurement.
{"molecule": "Ru(CO)5", "what": "How pentacarbonylruthenium ionises, takes up an electron and breaks into ions, in the gas", "formula": "C5O5Ru", "ligands": {"CO": "carbonyl"}, "about": "Each species is calculated as one molecule in vacuum, in its lowest form found. Molecules are chosen to fill series, and some have never been made.", "series": ["The ions of M(CO)5, in the gas", "The ions of Ru(CO)4L (L neutral), in the gas", "The ions of Ru(CO)ₙ, in the gas", "The ions of Ru(CO)₅₋ₙ(PF3)ₙ, in the gas", "Ions by the loss of CO from M(CO)5, in the gas", "Ions by the loss of CO from Ru(CO)4L (L neutral), in the gas", "Ions by the loss of L from Ru(CO)4L (L neutral), in the gas", "Ions by the loss of CO from Ru(CO)ₙ, in the gas"], "method": {"program": "PySCF 2.15.1, with density fitting. Our own code converges most of its orbitals, by direct minimisation, moves the atoms, and does some of its sums in a faster order.", "structures": "Relaxed in ωB97X-D3(BJ) and def2-TZVP (def2-SVP on C and H past 12 atoms), with core potentials beyond Kr, and with diffuse s and p functions for an anion. Differences of its forces gave the harmonic vibrations. Hirshfeld's charges and spins rest on spherical, spin-restricted Hartree–Fock atoms in their ground configurations, with fractional fillings.", "search": "A neutral's shapes, conformers and spins were searched with the learned potential OrbMol-v2, and then with DFT. Each ion was relaxed in its likely spins, first in def2-SVP, from the neutral's structure, from forms that the potential proposed and, with up to 8 atoms, from stretched and bent ones. It's the lowest form that any start reached, even if its bonds changed. Other isomers weren't searched for, and may lie lower.", "energies": "Differences of single points on those structures, with all electrons and scalar relativity (X2C), in x2c-TZVPPall with diffuse s, p and d functions (on H, x2c-TZVPall with a diffuse s). Each electronic state is the lowest found in ωB97X-D3(BJ), and the other methods start from it. Open shells are unrestricted, and so is a singlet where that was found to lower it. The main method is ωB97M-V, whose VV10 term is added after convergence, and B2GP-PLYP is a double hybrid. Each species has the spin that is lowest in ωB97M-V, unless all three other functionals put another lower. PBE0, and r²SCAN more so, tend to spread a hole or an extra electron too widely, which makes such ions too stable. An anion counts only if it holds its electron, in ωB97M-V and at its own structure, since the energy of one that doesn't depends on the basis.", "shared_terms": "Every method's value includes the same spin–orbit shift, from two-component X2C with Boettger's screening, in a split-valence basis, with 30% exact and 70% non-collinear Slater exchange, whose spin part is scaled where a transition metal's spin would otherwise change. In tests that scaling itself lowered a state by up to 0.14 eV (2% of an ionisation energy), and which states had it isn't recorded. The shift can also miss much of a degenerate level's lowering, which matters most in small radicals of heavy metals. Adiabatic values and thresholds are for 0 K, with the same unscaled zero-point energies. Vertical ones have none. An affinity is positive where the anion lies below the neutral.", "neutrals_whose_search_was_refined_in_PBE0-D3(BJ)_in_dft": ["Ru(CO)5", "Ru(CO)4", "CO"]}, "checks_against_measurements": ["On 24 measured vertical ionisation energies of transition metals' compounds (d⁰ and d¹⁰ halides and oxides, metallocenes and two carbonyls), ωB97M-V is off by a mean of 0.22 eV (2.3%), which passes the limit of 5% that was set beforehand, as do its trends. It had no case like this one, so this counts as unchecked.", "On 23 measured adiabatic ionisation energies of transition metals' compounds (small oxides, carbonyls, Cp compounds and three monofluorides), ωB97M-V is off by a mean of 0.22 eV (2.9%), which passes the limit of 5% that was set beforehand, as do its trends. It had no case like this one, so this counts as unchecked.", "On 36 measured adiabatic electron affinities of transition metals' compounds (mostly oxides and carbonyls, with only two halides), ωB97M-V is off by a mean of 0.20 eV (9.8%), which passes the limit of 12% that was set beforehand, as do its trends. It had no case like this one, so this counts as unchecked.", "On 14 measured vertical detachment energies (two thirds of them of metal halides' closed-shell anions), ωB97M-V is off by a mean of 0.13 eV (2.7%), but that is too few to judge. It gave no value for 1 more. Its mean signed error is -2.0%, and its largest is 0.22 eV. Its differences between related molecules are 17% off, and 5 of the 5 that are clearly not zero have the right sign. The other methods' mean errors are PBE0-D3(BJ) 11.1% on 14, r²SCAN-D4 15.0% on 14, B2GP-PLYP-D3(BJ) 5.4% on 14, CCSD(T) 1.2% on 14.", "On 16 measured thresholds of dissociative ionisation (of halomethanes, three hydrides and three carbonyls), ωB97M-V is off by a mean of 0.25 eV (2.1%), which passes the limit of 3% that was set beforehand, as do its trends. It had no case like this one, so this counts as unchecked.", "Vertical affinities and the other thresholds have no check of their own."], "check_of_the_search": "120 of these molecules, of up to 25 atoms, were drawn at random and calculated again from other starts, with twice the search. Of 63 main-group ones, 59 kept their ionisation energies and adiabatic affinity within 0.05 eV (about 0.5% of an ionisation energy), and in 1 a value changed by over 0.2 eV or only one search found the ion. Of 57 with a transition metal, 54 kept their ionisation energies and adiabatic affinity within 0.05 eV (about 0.5% of an ionisation energy), and in none a value changed by over 0.2 eV or only one search found the ion.", "check_in_a_second_code": "Psi4 1.11 repeated ωB97M-V's single points for 56 small molecules drawn at random, from its own first guess and with no search for the electronic state. Of 99 adiabatic ionisation energies and affinities, 88 agree within 0.02 eV (about 0.2% of an ionisation energy, or 1% of an affinity), and 9 differ by over 0.1 eV. In 8 of those Psi4's total energies are the higher, as they would be if it stopped in a higher state. The median difference is 0.3 meV. ", "doubts": ["Some of these results are doubtful; see the notes after them."], "ionisation": {"vertical_ionisation_energy": {"eV": {"ωB97M-V": 8.44, "PBE0-D3(BJ)": 8.6, "r²SCAN-D4": 8.68, "B2GP-PLYP-D3(BJ)": 8.81}, "agreement": "They agree on its sign, and span 0.37 eV (4% of ωB97M-V's).", "of_which_eV": {"spin–orbit": -0.04}}, "adiabatic_ionisation_energy": {"eV": {"ωB97M-V": 7.39, "PBE0-D3(BJ)": 7.63, "r²SCAN-D4": 7.79, "B2GP-PLYP-D3(BJ)": 7.87}, "agreement": "They agree on its sign, and span 0.48 eV (6% of ωB97M-V's).", "of_which_eV": {"zero-point": 0.01, "spin–orbit": 0.0}}, "the_ion's_relaxation_from_the_neutral's_structure_in_ωB97M-V_eV": -1.09, "the_orbital_that_is_emptied_in_ωB97M-V": {"percent_on": {"Ru 4d": 50, "C 2p": 21, "O 2p": 16, "C 2s": 9}, "rms_radius_Å": 1.8, "without_that_electron_it_is_a": "doublet"}}, "attachment": {"adiabatic_electron_affinity": {"eV": {"ωB97M-V": 0.56, "PBE0-D3(BJ)": 0.81, "r²SCAN-D4": 1.01, "B2GP-PLYP-D3(BJ)": 0.73}, "agreement": "They agree on its sign, and span 0.45 eV (80% of ωB97M-V's).", "of_which_eV": {"zero-point": 0.08, "spin–orbit": 0.0}}, "anion's_vertical_detachment_energy": {"eV": {"ωB97M-V": 1.77, "PBE0-D3(BJ)": 2.08, "r²SCAN-D4": 2.18, "B2GP-PLYP-D3(BJ)": 1.97}, "agreement": "They agree on its sign, and span 0.41 eV (23% of ωB97M-V's).", "of_which_eV": {"spin–orbit": 0.0}}, "the_extra_electron's_orbital_in_the_relaxed_anion_in_ωB97M-V": {"percent_on": {"C 2p": 43, "O 2p": 23, "Ru 4d": 17, "C 2s": 12, "beyond the free atoms' filled and partly filled shells": 5}, "rms_radius_Å": 1.9, "without_that_electron_it_is_a": "singlet"}, "notes": ["At the neutral's structure, Ru(CO)5⁻ isn't bound in these calculations, so no vertical affinity is given."]}, "breaking": {"a_threshold_is": "The least energy that an electron has to bring, for two parts at rest in their lowest forms. An ion can appear later than that, since no barrier or rate of breaking is calculated, and attachment happens only at the molecule's resonances, which aren't calculated either. A negative threshold means that the step gives out energy. To break a bond into neutrals or an ion pair, an electron usually has to excite the molecule first, which can take several eV more than the energy given. Only the breaks that are listed were calculated, and another, such as one within a ligand or the loss of H2 or HX, may need less.", "breaks": [{"parts": [{"species": "Ru(CO)4", "name": "tetracarbonylruthenium", "spins": {"Ru(CO)4": "singlet", "Ru(CO)4⁺": "doublet", "Ru(CO)4⁻": "doublet"}, "in_ωB97M-V_eV": {"adiabatic ionisation energy": 7.14, "adiabatic electron affinity": 1.7}}, {"species": "CO", "name": "carbon monoxide", "spins": {"CO": "singlet", "CO⁺": "doublet"}, "in_ωB97M-V_eV": {"adiabatic ionisation energy": 14.21}, "notes": ["No form of CO⁻ was found that holds its electron and lies less than 1 eV above CO, in ωB97X-D3(BJ) and without zero-point energy."]}], "thresholds": [{"bond dissociation energy at 0 K": "Ru(CO)5 → Ru(CO)4 + CO", "eV": {"ωB97M-V": 1.28, "PBE0-D3(BJ)": 1.44, "r²SCAN-D4": 1.5, "B2GP-PLYP-D3(BJ)": 1.43}, "agreement": "They agree on its sign, and span 0.22 eV (17% of ωB97M-V's).", "of_which_eV": {"zero-point": -0.1, "spin–orbit": 0.0}}, {"dissociative ionisation": "e⁻ + Ru(CO)5 → Ru(CO)4⁺ + CO + 2 e⁻", "eV": {"ωB97M-V": 8.42, "PBE0-D3(BJ)": 8.92, "r²SCAN-D4": 9.21, "B2GP-PLYP-D3(BJ)": 9.21}, "agreement": "They agree on its sign, and span 0.79 eV (9% of ωB97M-V's).", "of_which_eV": {"zero-point": -0.08, "spin–orbit": 0.0}, "dissociation_energy_of_Ru(CO)5⁺_into_these_in_ωB97M-V_eV": 1.03}, {"dissociative ionisation": "e⁻ + Ru(CO)5 → Ru(CO)4 + CO⁺ + 2 e⁻", "eV": {"ωB97M-V": 15.5, "PBE0-D3(BJ)": 15.42, "r²SCAN-D4": 15.33, "B2GP-PLYP-D3(BJ)": 15.45}, "agreement": "They agree on its sign, and span 0.17 eV (1% of ωB97M-V's).", "of_which_eV": {"zero-point": -0.09, "spin–orbit": 0.0}, "dissociation_energy_of_Ru(CO)5⁺_into_these_in_ωB97M-V_eV": 8.1}, {"dissociative attachment": "e⁻ + Ru(CO)5 → Ru(CO)4⁻ + CO", "eV": {"ωB97M-V": -0.42, "PBE0-D3(BJ)": -0.49, "r²SCAN-D4": -0.63, "B2GP-PLYP-D3(BJ)": -0.54}, "agreement": "They agree on its sign, and span 0.21 eV (50% of ωB97M-V's).", "of_which_eV": {"zero-point": -0.13, "spin–orbit": 0.0}, "dissociation_energy_of_Ru(CO)5⁻_into_these_in_ωB97M-V_eV": 0.14}, {"ion pair": "e⁻ + Ru(CO)5 → Ru(CO)4⁻ + CO⁺ + e⁻", "eV": {"ωB97M-V": 13.8, "PBE0-D3(BJ)": 13.49, "r²SCAN-D4": 13.21, "B2GP-PLYP-D3(BJ)": 13.49}, "agreement": "They agree on its sign, and span 0.59 eV (4% of ωB97M-V's).", "of_which_eV": {"zero-point": -0.13, "spin–orbit": 0.0}}]}], "notes": ["In ωB97M-V the lowest dissociative ionisation here is e⁻ + Ru(CO)5 → Ru(CO)4⁺ + CO + 2 e⁻, at 8.42 eV. It's the lowest in the other methods too."]}, "structures": [{"species": "Ru(CO)5", "spin": "singlet", "in_ωB97X-D3(BJ)": {"parts": [{"part": "Ru", "count": 1, "Hirshfeld_charge_e": 0.19}, {"part": "CO", "count": 2, "distances_Å": {"Ru–C": 1.946}, "Hirshfeld_charge_e": 0.01}, {"part": "CO", "count": 3, "distances_Å": {"Ru–C": 1.947}, "Hirshfeld_charge_e": -0.07}], "angles_degrees": {"C–Ru–C": [90, 120, 180]}, "zero_point_energy_eV": 1.132, "atoms_Å": "Ru 0.000 0.000 0.000; C 0.646 0.200 -1.825; O 1.023 0.318 -2.887; C -1.838 0.078 -0.640; O -2.912 0.122 -1.013; C -0.647 -0.199 1.825; O -1.024 -0.315 2.887; C 0.911 -1.716 0.135; O 1.444 -2.718 0.215; C 0.929 1.635 0.506; O 1.474 2.590 0.801"}}, {"species": "Ru(CO)5⁺", "spin": "doublet", "⟨S²⟩_in_ωB97M-V": 0.75, "starts_relaxed": {"by the learned potential": 21, "by DFT": 2}, "in_ωB97X-D3(BJ)": {"parts": [{"part": "Ru", "count": 1, "Hirshfeld_charge_e": 0.34, "Hirshfeld_spin": 0.65}, {"part": "CO", "count": 4, "distances_Å": {"Ru–C": 1.995}, "Hirshfeld_charge_e": 0.14, "Hirshfeld_spin": 0.07}, {"part": "CO", "count": 1, "distances_Å": {"Ru–C": 1.989}, "Hirshfeld_charge_e": 0.11, "Hirshfeld_spin": 0.06}], "angles_degrees": {"C–Ru–C": [89, 90, 95, 169]}, "zero_point_energy_eV": 1.137, "atoms_Å": "Ru 0.000 0.000 0.000; C 0.284 0.236 -1.960; O 0.453 0.379 -3.060; C -1.598 1.189 -0.105; O -2.490 1.866 -0.158; C -0.521 -0.503 1.858; O -0.806 -0.777 2.908; C 1.359 -1.460 0.005; O 2.130 -2.275 0.011; C 1.265 1.435 0.546; O 1.978 2.246 0.856"}}, {"species": "Ru(CO)5⁻", "spin": "doublet", "⟨S²⟩_in_ωB97M-V": 0.76, "starts_relaxed": {"by the learned potential": 18, "by DFT": 3}, "in_ωB97X-D3(BJ)": {"parts": [{"part": "Ru", "count": 1, "Hirshfeld_charge_e": 0.13, "Hirshfeld_spin": 0.24}, {"part": "CO", "count": 2, "distances_Å": {"Ru–C": 1.913}, "Hirshfeld_charge_e": -0.21, "Hirshfeld_spin": 0.03}, {"part": "CO", "count": 1, "distances_Å": {"Ru–C": 1.941}, "Hirshfeld_charge_e": -0.2, "Hirshfeld_spin": 0.05}, {"part": "CO", "count": 1, "distances_Å": {"Ru–C": 1.9}, "Hirshfeld_charge_e": -0.18, "Hirshfeld_spin": 0.04}, {"part": "CO", "count": 1, "distances_Å": {"Ru–C": 2.201}, "Hirshfeld_charge_e": -0.33, "Hirshfeld_spin": 0.6}], "angles_degrees": {"C–Ru–C": [84, 85, 88, 93, 95, 116, 121, 179]}, "zero_point_energy_eV": 1.054, "atoms_Å": "Ru 0.000 0.000 0.000; C 0.849 1.562 -0.709; O 1.356 2.516 -1.110; C -1.095 -1.142 -1.125; O -1.773 -1.801 -1.780; C -1.507 0.931 0.687; O -2.391 1.519 1.130; C 1.774 -1.055 -0.765; O 2.914 -0.914 -0.520; C 0.619 -0.588 1.712; O 0.993 -0.917 2.752"}}], "notes_on_the_results": {"doubts": ["ωB97M-V lies 0.49 eV outside the other functionals' range for e⁻ + Ru(CO)5 → Ru(CO)4⁺ + CO + 2 e⁻ (and over 0.3 eV for 1 more threshold), so the main value is unsure. In smaller compounds of transition metals where it did so, CCSD(T) usually lay towards the others."]}, "run_times": ["ωB97X-D3(BJ) relaxations of a neutral species, with its vibrations, and its single points in four functionals and with spin–orbit coupling, and its ions at that structure, its Hartree–Fock orbitals and its dipole in small fields, in PySCF, 2 runs (9 to 11 atoms): 1,235 to 1,619 s each on 8 vCPUs (AMD EPYC).", "search over the ions' shapes, conformers and spins, with the learned potential OrbMol-v2, 2 runs (9 to 11 atoms): 23 to 43 s each on 4 vCPUs (AMD EPYC, Intel Xeon).", "ωB97X-D3(BJ) relaxations of a cation, with its vibrations, and its single points in four functionals and with spin–orbit coupling, in PySCF, 2 runs (9 to 11 atoms): 1,551 to 2,827 s each on 8 vCPUs (AMD EPYC).", "ωB97X-D3(BJ) relaxations of an anion, with its vibrations, and its single points in four functionals and with spin–orbit coupling, in PySCF, 2 runs (9 to 11 atoms): 1,226 to 3,088 s each on 8 vCPUs (AMD EPYC).", "ωB97X-D3(BJ) relaxations of a neutral species, with its vibrations, and its single points in four functionals and with spin–orbit coupling, and its ions at that structure, its Hartree–Fock orbitals and its dipole in small fields, in PySCF (2 atoms): 21 s on 4 vCPUs (AMD EPYC).", "ωB97X-D3(BJ) relaxations of a cation, with its vibrations, and its single points in four functionals and with spin–orbit coupling, in PySCF (2 atoms): 26 s on 4 vCPUs (AMD EPYC).", "ωB97X-D3(BJ) relaxations of an anion, in PySCF (2 atoms): 14 s on 4 vCPUs (AMD EPYC)."]}